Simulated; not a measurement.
{"film": "amorphous In–Ga–Zn oxide (In:Ga:Zn = 2:1:2)", "defect": "one H in an oxygen vacancy", "method": "Plane-wave PAW DFT in VASP 6.6.1, with the potentials In_d, Ga_d_GW, Zn, O and H, at 450 eV, in a periodic amorphous cell of about 72 metal atoms, made self-consistent at the one k-point (¼, ¼, ¼). Each run begins with a rough one in PBEsol, which in a charged cell gives a BRMIX warning, as it starts from neutral atoms. Every run is a single point at a structure that r²SCAN relaxed in our DFT code, in a cell that a learned potential had quenched. A defect's structure is a minimum from a search about one site. It needn't be the lowest there, nor its charge the stable one. The cell has one defect for about 100 O, and a uniform background cancels any charge. Its O are matched to the perfect film's by the least movement, which also names any vacant site, and a distance from the defect is from the nearest of that site and its H. r²SCAN and LAK are meta-GGAs, and HSE06 is a screened hybrid. A quadrupole coupling, as NMR sees it, is C_Q = eQV_zz/h, where V_zz is the largest principal value in size of the electric field gradient at the nucleus, with the atoms at rest and no spin. η is that tensor's asymmetry, from 0 to 1, and near 1 the sign of C_Q means little. Q is 2.85783 for ²H, −25.58 for ¹⁷O, 772 for ¹¹⁵In, 107 for ⁷¹Ga and 122 for ⁶⁷Zn, in mb (Pyykkö, Mol. Phys. 116, 1328, 2018), the last good to 8%. The cores are frozen, so their polarisation is left out. The atoms described are any H, any hydroxyl's O, the nearest metal to any H on metal and, where electrons are trapped, the nearby metal or pair of metals whose spheres gain most s electrons in r²SCAN. Beside an H, those must also match the metals that hold the electrons in our DFT code. If that leaves no O or no metal, the most changed one is added, which is that within 4 Å whose 1s level the defect moves most, up or down. In, Ga and Zn count as bonded to O within 2.65, 2.35 and 2.5 Å, and to H within 2.45, 2.2 and 2.25, and H to O within 1.3.", "film's_making": "The film is modelled by 7 cubic, periodic and stoichiometric cells of 161 atoms, with no surface and no hydrogen of their own. A learned potential cooled each from a melt, at 10 K/ps from 1,900 to 700 K, at no pressure. 1 more of this film's cells was dropped for beginning to crystallise. r²SCAN relaxed the cells to zero pressure, though a cube keeps a shear stress of about 1 GPa, and aged them: it put a vacancy (neutral, and +2) or a proton at each O, or a hydride beside each metal atom, relaxed, undid that and relaxed again, and kept any form that was over 0.04 eV lower with no O–O or metal–metal bond. A wider search can still find lower ones. A sputtered or ALD film isn't made so, and its structure may differ.", "known_errors": "Against PySCF's r²SCAN with all electrons in 11 small molecules, the gradients at In, Ga and Zn were on average 10 to 12% too small with the usual potentials, and 2 to 4% with semicore ones, which free the next s and p shells. With either they were about 4% too small at O, and 3% too large at H. In four cells of amorphous InGaZnO₄, semicore potentials raised In's by 10%, Ga's by 9% and Zn's by 4%. No value here is corrected for that. In five defects' cells with the usual potentials, a cutoff of 600 eV or four k-points moved an element's in r²SCAN by under 1% on average. No larger cell was tried, and no second code has repeated a film.", "lab_check": "Against seven measured couplings of Zn, Ga and O in crystalline oxides and hydroxides, r²SCAN's median miss was 20%, which misses our bar of 15%, LAK's 20% and HSE06's 18%. r²SCAN's were 20 to 26% too small at three Ga, 43% at the one Zn, and up to 17% too large at three O. With semicore potentials, which we tried afterwards, its median miss was 18%. We found none at In or H, or in a film.", "series": "Quadrupole couplings: single H atoms in oxygen vacancies in amorphous In–Ga–Zn oxide (In:Ga:Zn = 2:1:2)", "cell": {"name": "cell 3, site 115", "atoms_with_no_defect": "In28 Ga14 Zn28 O91", "side_Å": 12.62, "film's_density_g/cm³": 6.03}, "charge": "+1", "hydrogen_is": "H on metal", "metals_about_the_vacant_site_in_the_perfect_film": "In3Ga", "atoms_within_4_Å_of_the_defect_or_described_below,_by_their_numbers_in_this_cell,_xyz_in_Å": "the vacant site: 0.08 -0.23 0.16; H 160: 0.00 0.00 0.00; Ga 38: 0.52 0.79 -1.42; In 12: -2.07 0.37 0.28; In 17: -0.25 -2.58 0.14; In 2: 1.62 -0.37 2.13; O 149: -1.54 0.98 -1.80; O 137: 2.34 0.47 -1.05; O 138: -1.82 -1.69 1.34; O 78: 1.64 1.67 1.50; O 119: 1.51 -2.29 1.39; O 116: -1.77 -1.77 -1.28; O 118: -1.30 2.35 1.00; O 142: 0.49 -0.32 -2.97; O 112: -0.25 0.01 3.22; O 111: 0.53 2.71 -1.53; O 101: 1.06 -3.07 -1.44; Ga 28: 3.07 1.45 0.30; In 16: -1.58 -0.76 -3.11; Zn 45: 0.06 3.58 0.19; In 27: -0.88 2.08 3.11; O 147: 3.77 -0.03 1.29; In 18: -2.17 -0.96 3.25; O 159: -3.97 -0.01 -0.42; O 126: -3.05 0.83 2.43", "nuclei": [{"nucleus": "²H of atom 160", "is": "an H on metal", "neighbours_(and_how_many_O_each_metal_has)": "Ga at 1.71 Å (4 O), In at 2.12 Å (5 O); nearest O at 2.56 and 2.61 Å", "C_Q_MHz": {"r²SCAN": 0.042, "LAK": 0.043, "HSE06": 0.044}, "η": {"r²SCAN": 0.56, "LAK": 0.57, "HSE06": 0.55}}, {"nucleus": "¹⁷O of atom 119", "is": "the most changed O within 4 Å", "neighbours_(and_how_many_O_each_metal_has)": "In at 2.07 Å (5 O), Zn at 2.08 Å (4 O), In at 2.17 Å (5 O)", "from_the_defect_Å": 2.79, "in_the_perfect_film": "Zn at 1.95 Å (4 O), In at 2.09 Å (6 O), In at 2.20 Å (6 O)", "moved_from_there_Å": 0.06, "in_the_perfect_film_in_r²SCAN": {"C_Q_MHz": 4.9, "η": 0.47}, "C_Q_MHz": {"r²SCAN": 5.92, "LAK": 5.45, "HSE06": 6.26}, "η": {"r²SCAN": 0.29, "LAK": 0.33, "HSE06": 0.27}}, {"nucleus": "⁷¹Ga of atom 38", "is": "the nearest metal to an H on metal", "neighbours": "O at 1.89, 1.90, 1.92 and 2.10 Å; H at 1.71 Å; nearest metal In at 3.11 Å", "from_the_defect_Å": 1.71, "in_the_perfect_film": "O at 1.88, 1.89, 1.90, 1.95 and 2.11 Å; nearest metal Zn at 3.05 Å", "moved_from_there_Å": 0.12, "in_the_perfect_film_in_r²SCAN": {"C_Q_MHz": -3.6, "η": 0.93}, "C_Q_MHz": {"r²SCAN": 7.0, "LAK": 6.8, "HSE06": 7.5}, "η": {"r²SCAN": 0.76, "LAK": 0.73, "HSE06": 0.72}}], "other_atoms_within_4_Å": {"columns": "the atom (and its neighbours), its distance from the defect in Å, C_Q in MHz in the perfect film in r²SCAN, the same here in r²SCAN, LAK and HSE06, and η here in r²SCAN", "rows": ["In 12 (5 O and 1 H, was 6 O) 2.12 -259 -186 -185 -195 0.63", "In 17 (5 O, was 6 O) 2.37 -85 121 122 127 0.97", "In 2 (5 O, was 6 O) 2.50 158 -189 -188 -202 0.80", "O 149 (In3Ga) 2.56 1.93 -1.97 -1.85 -2.12 0.47", "O 137 (Ga2Zn) 2.61 4.38 4.18 3.90 4.36 0.41", "O 138 (In3Zn) 2.67 2.88 3.33 3.10 3.55 0.12", "O 78 (In2Ga, was In2GaZn) 2.78 1.92 3.57 3.36 3.72 0.64", "O 116 (In3) 2.81 3.95 -4.18 -3.99 -4.41 0.73", "O 118 (In2Zn2) 2.86 1.95 2.66 2.53 2.80 0.63", "O 142 (In3Ga) 3.02 -1.86 -2.08 -2.00 -2.14 0.29", "O 112 (In3Zn) 3.09 3.32 3.29 3.04 3.50 0.15", "O 111 (In2GaZn) 3.16 2.42 2.78 2.66 2.83 0.47", "O 101 (In3) 3.40 5.69 5.52 5.11 5.82 0.15", "Ga 28 (4 O) 3.41 -25.1 -22.0 -22.1 -23.0 0.65", "In 16 (5 O) 3.57 -167 -183 -182 -194 0.74", "Zn 45 (4 O) 3.59 18.2 23.4 24.1 23.8 0.15", "In 27 (6 O) 3.84 211 198 196 209 0.64", "O 147 (In2GaZn) 3.87 1.10 0.90 0.92 0.88 0.81", "In 18 (5 O) 3.89 271 268 265 283 0.73", "O 159 (In3) 3.99 6.68 6.46 5.98 6.75 0.06", "O 126 (In3Ga) 3.99 -4.50 -4.52 -4.29 -4.70 0.41"]}, "run_times": ["r²SCAN ground state, with core levels and field gradients, in VASP, 2 runs (161 atoms): 564 to 631 s each on 16 vCPUs (AMD EPYC, Intel Xeon).", "LAK ground state, with core levels and field gradients, in VASP (161 atoms): 728 s on 16 vCPUs (Intel Xeon).", "HSE06 ground state, with core levels and field gradients, in VASP (161 atoms): 3,411 s on 16 vCPUs (AMD EPYC)."]}